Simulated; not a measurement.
{"formula": "Li(O2)4", "space_group": "R-3m", "property": "Bader charges", "method": {"name": "r²SCAN, with Bader's analysis of the density", "program": "our DFT code", "known_error": "In our tests on over 100 crystals, our DFT code's and VASP's mean charges of an element differed by 0.01 e in the median, and by about 0.3 e at most, in perchlorates, where our DFT code's match a calculation with all the electrons."}, "notes": ["Sites are numbered by element in the order of the structure's list, and are given only where an element's atoms differ by 0.05 e or more.", "A Bader charge is not an oxidation state: in a salt it's usually smaller, and in an alloy it also counts how the atoms share the space.", "Our own script averages the atoms' charges, and gives any maximum of the density on a bond between two like atoms of a non-metal or metalloid to those atoms.", "Electrons between the atoms, as in an electride, count as an atom's unless the density has a maximum there.", "The remaining notes are on the crystal's structure and ground state.", "r²SCAN can give a metal moments that are too large, or that the real one lacks, and can choose the wrong order."], "caution": "The crystal's structure or ground state is in some doubt; see the notes after the results.", "structure": {"cell": {"a": 5.764, "c": 11.387}, "sites": [["Li", "3a", 0, 0, 0], ["O", "6c", 0, 0, 0.4472], ["O", "18h", 0.1661, 0.8339, 0.7789]], "relaxed_in": "r²SCAN", "starting_structure": "a calculated one from the Materials Project"}, "values": {"mean_charges_e": {"Li": 0.91, "O": -0.11}, "charges_of_unlike_sites_e": {"O1": 0.0, "O2": -0.15}, "mean_basin_volumes_Å3": {"Li": 3.1, "O": 13.3}}, "ground_state": {"method": "r²SCAN", "program": "our DFT code", "energy_above_hull_meV_per_atom": 56, "magnetic_order": "ferrimagnetic", "kind_of_order_is_decided_in_this_method": false}, "notes_on_the_results": {"notes": ["The remaining notes are on the crystal's structure and ground state.", "The crystal's relaxation began in space group Cm with 9 atoms in the primitive cell, and ended within 0.03 Å of the higher symmetry of space group R-3m.", "The magnetic order is undecided, since the lowest states are too close to rank with confidence.", "The crystal's O₂ or O₃ groups have unpaired electrons, which r²SCAN spreads into a band. The superoxides of K, Rb and Cs are really insulators (Kováčik et al., 2012, arXiv:1206.1423), and this crystal may well be one too."]}, "run_times": {"this_property": ["Our DFT code, r²SCAN single point with Bader charges (9 atoms, 384 k-points, spin-polarised): 17 s on 16 vCPUs (AMD EPYC)."]}}